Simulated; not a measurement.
{"formula": "Cs2AgCrCl6", "space_group": "Fm-3m", "property": "refractive index and optical absorption", "method": {"name": "r²SCAN+U+rVV10 by independent particles, moved to HSE06's gap, without excitons, local fields, phonons or spin–orbit coupling", "program": "dft", "known_error": "We have no test on magnets, and in our tests on 54 other crystals with direct gaps over 1.2 eV, it missed the refractive index measured below the gap by 3% on average."}, "notes": ["In a magnet one shift for all transitions is crude, and those within an ion's own shell, which colour many such crystals, are missing. Its magnetic order, with its orbitals, has less symmetry than the given structure, and so adds to any difference between polarisations. Domains, or warmth, would average that part out.", "The onsets share the error of HSE06's gap. In our tests on 44 magnetic insulators of 3d metals, HSE06 missed the measured gap, mostly an edge of absorption, by 0.7 eV on average, and was usually too wide.", "The remaining notes are on the crystal's structure and ground state.", "In our tests on five chlorides and bromides, the gap in r²SCAN with a U was up to 1.5 eV too narrow.", "r²SCAN+U+rVV10 can choose the wrong magnetic order, or give one to a crystal that really has none."], "caution": "Some of these results are doubtful; see the notes after them.", "structure": {"cell": {"a": 10.147}, "sites": [["Cs", "8c", 0.25, 0.25, 0.25], ["Ag", "4a", 0, 0, 0], ["Cr", "4b", 0.5, 0.5, 0.5], ["Cl", "24e", 0.2658, 0, 0]], "relaxed_in": "r²SCAN+U+rVV10 (U = 1 eV on Cr)", "starting_structure": "a calculated one from the Alexandria database"}, "values": {"refractive_index_at_long_wavelengths": 1.96, "electronic_permittivity": 3.84, "refractive_index_at_589_nm": 2.06, "abbe_number": 9.9, "onset_of_direct_absorption_at_1_per_μm_eV": 3.33, "onset_above_band_gap_eV": 0.45, "onset_of_direct_absorption_at_10_per_μm_eV": 3.37, "direct_absorption_at_589_nm_per_μm": 0, "efficiency_of_an_ideal_solar_cell_0.5_μm_thick_by_direct_absorption_percent": 1.8}, "ground_state": {"method": "r²SCAN+U+rVV10", "program": "dft", "energy_above_hull_meV_per_atom": 0, "magnetic_order": "antiferromagnetic"}, "notes_on_the_results": {"notes": ["Every transition is moved up by 0.98 eV, which makes the least direct gap 3.30 eV, as in HSE06. The band gap in HSE06 is 2.89 eV, and without phonons nothing is absorbed between the two.", "The transition across r²SCAN+U+rVV10's least direct gap is forbidden or nearly so: its Kane energy 2|p|²/m is under 0.01 eV. The first transition at that point whose mean Kane energy is 1 eV or more lies 0.52 eV higher. But absorption is strong just above that gap, so the transition across the least direct gap doesn't describe the edge.", "The polarisations' onsets lie close together: their spread, from where one reaches 1 per μm to where all do, is 0.03 eV.", "Up to 10 eV, the mean ε₂, smoothed by 0.1 eV, has peaks of 6.0 at 3.5 eV, 2.8 at 5.1 eV, 3.4 at 6.3 eV and 3.9 at 9.7 eV.", "Sunlight (AM1.5G) offers 2.5 mA/cm² above the band gap of 2.89 eV, of which a film 500 nm thick on a mirror, with no reflection at its front, absorbs 0.8 by direct transitions. With only the radiative loss of a perfect absorber with that gap, a film's efficiency would be 1.8%. With so indirect a gap a real film also absorbs with a phonon's help, as silicon does, and could be far more efficient.", "The order of its spins splits polarisations that the given structure makes alike, so the spread of the onsets is unsure, and the birefringence may owe something to that order."]}, "run_times": {"this_property": ["HSE06 single point with band energies (20 atoms, 18 k-points, bands at 4 k-points, spin-polarised): 63 s on 16 vCPUs (Intel Xeon).", "r²SCAN+U+rVV10 single point with independent-particle optics (20 atoms, 108 k-points, 197 bands, k·p interpolation between the k-points, spin-polarised): 2.0 min on 16 vCPUs (Intel Xeon).", "r²SCAN+U+rVV10 single point with independent-particle optics (20 atoms, 108 k-points, 1 k-point for the optics, 46 empty bands, spin-polarised): 56 s on 16 vCPUs (Intel Xeon).", "Together these used 63 vCPU-minutes."]}}